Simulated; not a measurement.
{"formula": "CuNbS3", "space_group": "Pnma", "property": "point defect", "of": {"defect": "V on Nb's site"}, "method": {"name": "HSE06 supercell at one k-point, with the atoms held where r²SCAN left them after a search in PBEsol, and corrected for its size", "program": "VASP 6.6.1, with our DFT code for the band gap and the permittivities, and pydefect 0.10.1 for the correction", "known_error": "Twelve levels of V to Ni in five semiconductors, none an oxide or halide, lay 0.2 eV too near the valence band on average and up to 0.75."}, "notes": ["Charges from +2 to −2 were calculated, in a supercell of 60 atoms whose images lie 9.5 Å apart. There, at one mean-value k-point, away from Γ, VASP relaxed 24 defect structures with PBEsol, and then, with r²SCAN, the best at each charge that the defect held. A relaxation stops, often at its first step in the second functional, once it is predicted to gain under 4 meV more in the first or 8 meV in the second, and that gain is counted. One that runs out of steps may have up to 50 meV left. The size correction (after Kumagai and Oba) uses a static permittivity of 9 to 55 by axis, from our DFT code's perturbation theory with r²SCAN. That functional gives this crystal a direct gap of only 0.54 eV, so the permittivity is a rough one, from a coarse k-mesh that avoids the points of high symmetry.", "Where V has a partly filled d or f shell, its levels are less sure, since its structures and spins come from semilocal functionals, and a hybrid too can misplace such a shell.", "An electron that might trap itself beside it wasn't sought. Only the nearest neighbours are listed, so longer bonds may be left out.", "The remaining notes are on the crystal's structure and ground state.", "r²SCAN puts Cu's and Ag's filled d levels too high, so such a compound's gap is typically 0.6 to 1.1 eV too narrow, and can close."], "values": {"host_band_gap_eV": 1.01, "stable_charges": [0, -1], "transition_levels": [{"charges": "0/-1", "above_valence_band_eV": 0.33, "below_conduction_band_eV": 0.68}]}, "structure": {"cell": {"a": 9.542, "b": 3.512, "c": 11.926}, "sites": [["Cu", "4c", 0.2287, 0.25, 0.2132], ["Nb", "4c", 0.3944, 0.25, 0.8657], ["S", "4c", 0.277, 0.25, 0.3988], ["S", "4c", 0.4182, 0.25, 0.0986], ["S", "4c", 0.4157, 0.25, 0.6748]], "relaxed_in": "r²SCAN", "starting_structure": "a calculated one from the Open Quantum Materials Database"}, "ground_state": {"method": "r²SCAN", "program": "our DFT code", "energy_above_hull_meV_per_atom": 0, "magnetic_order": "none"}, "notes_on_the_results": {"notes": ["VASP then ran HSE06 on two of the defect's structures and on the perfect cell, with the atoms held. Those are the states that were stable in r²SCAN or might become so, with any other spin that lay lowest in PBEsol but that neither of the two could hold, and the hybrid hasn't tested any other charge. The valence-band top is the perfect cell's highest level, moved by r²SCAN's step from its k-point to the true top, and the gap of 1.0 eV is HSE06's by our DFT code.", "As the Fermi level rises through the gap, the defect's charge goes from 0 to −1. (0/−1) lies 0.33 eV above the valence-band top and 0.68 eV below the conduction-band bottom. No positive state was found to be stable in the gap.", "Counting from the valence-band top, the study from r²SCAN's energies, in the same gap, has (0/−1) at 0.73 eV.", "At a charge of 0, it has 6 S at 2.15 to 2.76 Å and 2 Cu at 2.75 Å, where Nb had 6 S at 2.29 to 2.79 Å and 2 Cu at 2.79 Å. At a charge of −1, with one unpaired electron and 78% of the atoms' spin on one V, it has 6 S at 2.18 to 2.76 Å and 2 Cu at 2.80 Å, where Nb had 6 S at 2.29 to 2.79 Å and 2 Cu at 2.79 Å."]}, "run_times": {"this_property": ["Our DFT code, r²SCAN single point (20 atoms, 24 k-points): 18 s on 4 vCPUs (Intel Xeon).", "Our DFT code, HSE06 single point with band energies (20 atoms, 48 k-points, bands at 3 k-points): 2.5 min on 32 vCPUs (Intel Xeon).", "Our DFT code, r²SCAN single point with band energies (20 atoms, 48 k-points, bands at 4 k-points): 21 s on 4 vCPUs (Intel Xeon).", "Our DFT code, r²SCAN DFPT permittivity and Born charges with their ground state (20 atoms, 24 k-points): 5.8 min on 16 vCPUs (Intel Xeon).", "Our DFT code, r²SCAN DFPT Γ-point phonons with their ground state (20 atoms, 24 k-points): 45 min on 16 vCPUs (Intel Xeon).", "pydefect, finite-size charge corrections, 23 runs: 2 to 3 s each on 4 vCPUs (AMD EPYC), summing to 54 s.", "Its runs, timed or not, include those on the perfect crystal, and the semilocal search for the defect's structures."]}}